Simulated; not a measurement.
{"formula": "ZrCuSn", "space_group": "P6_3/mmc", "property": "Mössbauer parameters", "of": {"nucleus": "119Sn"}, "method": {"name": "r²SCAN", "program": "dft", "known_error": "In our tests its isomer shifts missed 27 measured ones by 0.12 mm/s on average, and its splittings were typically a quarter off, and too large for tin(II)."}, "notes": ["The parameters are for atoms at rest. Velocities are for the γ ray of 23.87 keV. The splitting has the sign of eQVzz, for the excited level's tabulated quadrupole moment Q of −132 mb (Stone, IAEA, INDC(NDS)-0833, 2021).", "The isomer shift is against CaSnO₃ or SnO₂, from the density at the nucleus by a straight line that is fitted to the measured shifts of 27 sites. How well it ranks similar crystals hasn't been tested.", "Spin–orbit coupling is left out, which can move the gradients at and beside Sn. In our tests it moved some heavy elements' by next to nothing, and Bi's in Bi₂Se₃ by over half."], "caution": "The crystal's structure or ground state is in some doubt; see the notes after the results.", "values": {"sites": {"Sn": {"isomer_shift_mm_per_s": 1.55, "quadrupole_splitting_mm_per_s": -0.7, "Vzz_1e21_V_per_m2": 8.41, "asymmetry": 0, "Vzz_axis": "along c"}}}, "structure": {"cell": {"a": 4.452, "c": 6.503}, "sites": [["Zr", "2a", 0, 0, 0], ["Cu", "2c", "1/3", "2/3", 0.25], ["Sn", "2d", "1/3", "2/3", 0.75]], "relaxed_in": "r²SCAN", "starting_structure": "a calculated one from the Open Quantum Materials Database"}, "ground_state": {"method": "r²SCAN", "program": "dft", "energy_above_hull_meV_per_atom": 20, "magnetic_order": "none"}, "notes_on_the_results": {"notes": ["By Löwdin's projections, Sn's valence shell holds 1.36 s and 3.34 p electrons, of which the p orbital along the axis of Vzz holds 1.09 electrons, and the two across it 1.12 each on average. These counts move charge from anions to cations, so they compare only between sites with like neighbours, and to about 0.03 electron. In our tests an imbalance of under 0.2 electron followed the gradient poorly. In a few test crystals an s electron was worth about +3.6 mm/s of shift, and a p electron −0.4.", "The remaining notes are on the crystal's structure and ground state.", "The crystal lies 20 meV per atom above another structure of this formula, one from the Materials Project in space group Pnma."]}, "run_times": {"this_property": ["r²SCAN single point with electric field gradients, 2 runs (6 atoms): 22 s (1,960 k-points) and 50 s (4,212 k-points) on 4 vCPUs (Intel Xeon).", "r²SCAN single point (6 atoms, 968 k-points): 18 s on 4 vCPUs (Intel Xeon).", "Together these used 6.0 vCPU-minutes."]}}